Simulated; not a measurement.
{"formula": "PbUO4", "space_group": "Pbcm", "property": "point defect", "of": {"defect": "Nb on U's site"}, "method": {"name": "r²SCAN supercell at one k-point, searched from several starting structures in PBEsol, relaxed in VASP, given its energies by single points in our DFT code, corrected for its size, and set against HSE06's band edges", "program": "VASP 6.6.1 for the supercells' structures, with our DFT code for their energies, our DFT code for the band edges and the permittivity, and pydefect 0.10.1 for the correction", "known_error": "Twenty-four acceptors' levels were 0.26 eV from measured ones on average, and mostly too deep, and localised holes were up to 0.8 eV too deep; formation energies were 0.5 eV off for Schottky and Frenkel pairs, nearly all in halides, and a like calculation of neutral oxygen vacancies was 0.8 eV off. All those tests but the oxygen vacancies' had VASP's energies for the supercells, and not our DFT code's. The cells weren't relaxed again in our DFT code, which would usually change the energies only slightly."}, "notes": ["Charges from +1 to −1 were calculated, in a supercell of 48 atoms whose images lie 9.7 Å apart. There, at one mean-value k-point, away from Γ, VASP relaxed nine defect structures with PBEsol, and then, with r²SCAN, the best at each charge that the defect held. A relaxation stops, often at its first step in the second functional, once it is predicted to gain under 4 meV more in the first or 8 meV in the second, and that gain is counted. One that runs out of steps may have up to 50 meV left. The size correction (after Kumagai and Oba) uses a static permittivity of 24 to 52 by axis.", "This Nb has no valence electron left to give once the defect's charge is −1, so at +1 the further holes are on the host's atoms. Only the nearest neighbours are listed, so longer bonds may be left out. In such a compound of Pb, HSE06's gap may be too wide as well as too narrow, and the levels' depths err with it. The edges' error also passes into the formation energies of charged states, and of those with a shallow or localised carrier.", "The remaining notes are on the crystal's structure and ground state.", "Where empty 5f levels set the gap, that in r²SCAN can be far narrower than a hybrid functional's, and we haven't tested it against measurement.", "With spin–orbit coupling a gap in r²SCAN is usually too narrow, so it needn't be nearer the real one than the gap without."], "caution": "Some of these results are doubtful; see the notes after them.", "structure": {"cell": {"a": 5.586, "b": 7.98, "c": 8.248}, "sites": [["Pb", "4d", 0.4947, 0.2049, 0.25], ["U", "4a", 0, 0, 0], ["O", "4c", 0.8425, 0.25, 0], ["O", "4d", 0.1357, 0.0395, 0.25], ["O", "8e", 0.2963, 0.0863, 0.5782]], "relaxed_in": "r²SCAN", "starting_structure": "a calculated one from the Materials Project"}, "values": {"host_band_gap_eV": 3.14, "stable_charges": null, "transition_levels": [{"charges": "0/-1", "above_valence_band_eV": null, "below_conduction_band_eV": null}], "formation_energy_with_fermi_level_at_valence_band_top_eV": {"0": null, "-1": 2.19}, "formation_energy_with_fermi_level_in_mid_gap_eV": 0.62, "growth_for_these_energies": {"favours_the_defect": "most", "chemical_potentials_from_elements_at_0_K_eV": {"Nb": -7.66, "U": -10.03}, "in_equilibrium_with": ["O₂ gas at 1000 K and 1 bar", "solid Pb₁₄Nb₁₀O₃₉ from the Materials Project", "solid Pb₃Nb₄O₁₃ from the Materials Project"]}, "unpaired_electrons": {"0": 1, "-1": 0}}, "ground_state": {"method": "r²SCAN", "program": "our DFT code", "energy_above_hull_meV_per_atom": 0, "magnetic_order": "none"}, "notes_on_the_results": {"notes": ["Those differ slightly, which adds to the error of any difference between the runs, and can by itself fail a check.", "Aligned by the mean electrostatic potential, HSE06's valence-band top lies 0.54 eV below r²SCAN's, and its conduction-band bottom 0.92 eV above r²SCAN's, whose gap is 1.68 eV with the supercell's settings. These values leave out spin–orbit coupling, which narrows the ground state's gap by 0.31 eV. Unless it is said below, a deep level stays put while those edges move, so its depth changes by that edge's shift.", "The formation energies and levels are from single points in our DFT code with r²SCAN, at the same k-point, on the structures that VASP relaxed: the perfect cell's and the defect's at charges of +1 and −1, and also as the trapped hole distorts it. The elements' energies are our DFT code's too, as the chemical potentials are. The structures, the spins and the orbitals that decide which states count are VASP's. So are r²SCAN's own gap and band edges above.", "At a charge of −1, it has 6 O at 1.97 to 2.08 Å, where U had 6 O at 1.90 to 2.22 Å. At a charge of +1, it has 6 O at 1.88 to 2.34 Å, where U had 6 O at 1.90 to 2.22 Å, and one Pb atom has moved 1.0 Å off its site.", "Where Nb has a partly filled d or f shell, its levels are less sure, since r²SCAN misplaces such a shell. Much of the conduction-band bottom lies on U, whose 5f levels r²SCAN misplaces, so the defect's levels are less sure than usual.", "These further numbers aren't settled. The distortion that traps the hole costs 1.04 eV, so that its light would peak at 1.98 eV.", "At a charge of +1, but for the move of the valence-band top to HSE06's, holes are bound hardly more deeply than in the perfect crystal, if at all, and may lie on the host. So that charge isn't counted. The charge 0 misses being stable by 0.30 eV. But its hole is taken to move with the valence-band top from r²SCAN to HSE06, which adds 0.54 eV, while those at +1 aren't, in much the same structure. So it may be stable, and its energy and levels aren't settled. Whether a charge more positive than 0 is stable isn't known, since that turns on an energy that this method can't give.", "These numbers aren't settled, and are only for information. The charges that came out stable are +1 and −1. With the Fermi level at the valence-band top, the formation energy came out at 1.33 eV at a charge of +1 and 2.07 eV at 0. A localised carrier's energy is from an orbital of the distorted cell without it, and moves with its band edge from r²SCAN to HSE06. Counted from the valence-band top, the runs put the level (+1/−1) at 0.43 eV.", "O₂ is taken as no richer than at 1000 K and 1 bar, and all else is at 0 K. With the Fermi level less than 0.95 eV below the conduction-band bottom its energy is below zero, so it would form until it had pushed the Fermi level back."]}, "run_times": {"this_property": ["Our DFT code, r²SCAN single point, 5 runs: from 27 s (24 atoms, 24 k-points) to 97 s (48 atoms, 1 k-point, charged cell) on 4 vCPUs, summing to 5.5 min.", "Our DFT code, HSE06 single point (24 atoms, 36 k-points): 97 s on 16 vCPUs (AMD EPYC).", "Our DFT code, r²SCAN single point with band energies (24 atoms, 54 k-points, bands at 4 k-points): 12 s on 4 vCPUs (AMD EPYC).", "Our DFT code, r²SCAN DFPT Γ-point phonons, permittivity and Born charges with their ground state (24 atoms, 48 k-points, 192-point k-mesh for the field's response in a reduced basis): 17 min on 16 vCPUs (AMD EPYC).", "pydefect, finite-size charge corrections, 16 runs: 2 to 3 s each on 4 vCPUs, summing to 35 s.", "Our DFT code, r²SCAN single point with band energies (24 atoms, 54 k-points, bands at 12 k-points): 74 s on 4 vCPUs (Intel Xeon).", "Its runs, timed or not, include those on the perfect crystal, and any on an element, but not those behind its hull of competing phases."]}}